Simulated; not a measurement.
{"formula": "Li4GeS4", "space_group": "Pnma", "property": "relaxed structure and ground state", "method": {"name": "vdW-DF3-opt2", "program": "VASP 6.6.1", "in_general": "The crystal is relaxed with density functional theory in VASP, a plane-wave PAW code, using vdW-DF3-opt2, a nonlocal van der Waals functional, with spin. DFT starts from a learned potential's guess (PET-MAD or PET-OMat) where that lies near the starting structure, and from the starting structure too where the guess goes far. A few collinear magnetic orders are tried wherever a moment survives, and the relaxation keeps the starting symmetry unless such an order lowers it. All this is at 0 K, for perfectly ordered crystals, without zero-point energy, spin–orbit coupling or a Hubbard U. VASP gives the energies, forces and stresses, and our own optimiser moves the atoms and the cell, with the stress corrected for the finite cutoff."}, "values": {"volume_Å3_per_atom": 18.35, "density_g_per_cm3": 2.3, "formation_energy_eV_per_atom": -1.129, "band_gap_eV": 2.33, "least_direct_gap_eV": 2.42, "magnetic_order": "none"}, "structure": {"cell": {"a": 13.996, "b": 7.697, "c": 6.131}, "sites": [["Li", "4a", 0, 0, 0], ["Li", "4c", 0.088, 0.25, 0.3737], ["Li", "8d", 0.1775, 0.5006, 0.8141], ["Ge", "4c", 0.4108, 0.25, 0.8539], ["S", "4c", 0.0633, 0.25, 0.7695], ["S", "4c", 0.4151, 0.25, 0.2171], ["S", "8d", 0.1572, 0.5111, 0.219]], "relaxed_in": "vdW-DF3-opt2", "starting_structure": "a measured one from the Crystallography Open Database", "before_relaxation": {"space_group": "Pnma", "cell": {"a": 14.034, "b": 7.755, "c": 6.15}, "sites": [["Li", "4a", 0, 0, 0], ["Li", "4c", 0.0873, 0.25, 0.3685], ["Li", "8d", 0.1768, 0.5027, 0.8003], ["Ge", "4c", 0.4108, 0.25, 0.8506], ["S", "4c", 0.061, 0.25, 0.7685], ["S", "4c", 0.4129, 0.25, 0.2034], ["S", "8d", 0.1572, 0.5149, 0.2242]]}}, "measured": ["Measured at an unlisted temperature: a = 14.034 Å, b = 7.755 Å and c = 6.150 Å (Solid State Ionics 154, 789, 2002; COD 1531922). The relaxed volume is 1.3% smaller. In the measured cell, the relaxed fractional coordinates put every atom within 0.09 Å of its measured place."], "notes_on_the_results": {"notes": ["Relaxed Li₄GeS₄: space group Pnma, 36 atoms in the primitive cell, 18.35 Å³ per atom, 2.30 g/cm³", "Neighbours: Li1 has 6 S (2 at 2.55, 2 at 2.58 and 2 at 2.85 Å) and 2 Li at 2.73 Å [LiS₆ octahedron, uneven bonds, angles 87 to 93°]. Li2 and Li3 have 4 S at 2.39 to 2.52 Å [LiS₄, with angles of 93 to 124°]. Ge has 4 S (3 at 2.23 and 1 at 2.26 Å) [GeS₄ tetrahedron, angles 106 to 112°]. S1 has 1 Ge at 2.26 Å and 5 Li (1 at 2.45, 2 at 2.52 and 2 at 2.55 Å). S2 has 1 Ge at 2.23 Å and 5 Li (2 at 2.39, 1 at 2.48 and 2 at 2.85 Å). S3 has 1 Ge at 2.23 Å and 4 Li at 2.39 to 2.58 Å. The shortest Li–Ge distance is 2.99 Å.", "Formation energy: −1.129 eV per atom, from bcc Li (space group Im-3m), Ge (space group Fd-3m) and orthorhombic S₈ (space group Fddd).", "Magnetism: no moments survive from a start with parallel spins.", "Band gap (vdW-DF3-opt2): 2.33 eV, indirect, from Γ to a point near k = (0, 0, 0.33). The least direct gap is 2.42 eV, at Γ. Here k is in the reciprocal axes of the conventional cell."]}, "run_times": {"this_calculation": ["The learned potential PET-MAD, first guess at the structure, which DFT may not use (36 atoms): 14 s on 4 vCPUs (Intel Xeon).", "VASP, vdW-DF3-opt2 single point, 2 runs (36 atoms): 2.1 min (8 k-points, spin-polarised, light settings) and 2.8 min (36 k-points) on 32 vCPUs.", "The learned potential PET-OMat, finite-difference Hessian to precondition DFT's relaxation (36 atoms): 11 s on 4 vCPUs (Intel Xeon).", "VASP, vdW-DF3-opt2 relaxation (36 atoms, 8 k-points, 3 steps): 3.6 min on 32 vCPUs (AMD EPYC).", "VASP, vdW-DF3-opt2 single point with band energies (36 atoms, 18 k-points, bands at 62 k-points): 7.5 min on 32 vCPUs (Intel Xeon).", "Together these used 8.6 vCPU-hours."]}}